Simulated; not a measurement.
{"formula": "Ba3Gd2P4S16", "space_group": "Pbcn", "property": "a calculation that gave no result", "of": "an insulator's band gap by Slater's half-occupation idea, a semilocal stand-in for GW", "method": {"name": "the DFT-1/2 method, starting from the crystal as relaxed in r²SCAN", "program": "VASP 6.6.1", "in_general": "Ferreira, Marques and Teles's method (2008) adds to PBEsol the change in an atom's potential on losing half an electron, cut off to give the widest gap. It is self-consistent, without spin–orbit coupling. Against Tran and Blaha's measured gaps (2017), ours average 0.3 eV too wide for 32 semiconductors (at worst 1.0), and too narrow for five wide-gap oxides (0.5), seven wide-gap halides (1.0), and copper(I) oxide and halides (0.9). Quantum ESPRESSO 7.5's atomic code gives that change in the potential, and VASP the levels. Our own scripts trim the change, add it to the PAW data, choose the shells and radii, and find the band edges."}, "notes": ["Its times may leave out other runs that it had begun."], "structure": {"cell": {"a": 19.313, "b": 10.374, "c": 12.767}, "sites": [["Ba", "4c", 0, 0.1173, 0.25], ["Ba", "8d", 0.2275, 0.2109, 0.608], ["Gd", "8d", 0.0737, 0.3718, 0.8876], ["P", "8d", 0.1033, 0.4959, 0.1399], ["P", "8d", 0.131, 0.0616, 0.9518], ["S", "8d", 0.0176, 0.3881, 0.1004], ["S", "8d", 0.0323, 0.118, 0.9146], ["S", "8d", 0.0694, 0.32, 0.6686], ["S", "8d", 0.1464, 0.0687, 0.1117], ["S", "8d", 0.1497, 0.1158, 0.3948], ["S", "8d", 0.1526, 0.434, 0.2684], ["S", "8d", 0.1682, 0.4938, 0.5152], ["S", "8d", 0.1922, 0.2058, 0.8872]], "relaxed_in": "r²SCAN", "starting_structure": "a measured one from the Crystallography Open Database"}, "notes_on_the_results": {"notes": ["It was stopped before it finished."]}, "run_times": {"this_calculation": ["VASP, PBEsol-1/2 ground state and band-edge search, with the coarser runs that choose the correction, unfinished (100 atoms, 4 k-points, spin-polarised): 20 h on 60 vCPUs (AMD EPYC)."]}}